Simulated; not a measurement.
{"formula": "Li2(BF4)F", "space_group": "I4_1/amd", "property": "Seebeck coefficient against doping and temperature", "of": {"carriers": "electrons"}, "method": {"name": "Boltzmann equation at a constant relaxation time, on HSE06's bands with spin–orbit coupling, as our own script fitted them to its levels and r²SCAN's", "program": "The DFT code and BoltzTraP2 26.3.1", "known_error": "In our only tests with gaps over 1 eV in r²SCAN, on three oxides and TiCoSb, whose gaps reach 2.2 eV, it fell short of all 14 measured coefficients, typically by a third."}, "notes": ["BoltzTraP2 interpolated the bands from 52 k-points that symmetry leaves distinct, and misses further points near the edges by about 1 meV.", "Each mass is that of one parabolic band with as many electrons and the same conductivity or Seebeck coefficient.", "The values without an axis are for grains of all orientations side by side.", "While one sign of carrier conducts, the coefficient depends on how the relaxation time changes with energy, and not on its length. The second set of values has scattering in proportion to the density of states, which in doped crystals missed measurements by more, nearly always falling short, and sometimes had the wrong sign.", "The highest power factor is sought among the dopings of 10¹⁷ to 10²¹ per cm³ that give the coefficient the carriers' own sign, and leave the Fermi level within 0.5 eV of the gap.", "Doping only moves the Fermi level in the static crystal's bands, which is crude at 10²¹ per cm³. Phonon drag and polarons are left out, and whether the crystal can be so doped or so heated isn't calculated.", "The remaining notes are on the crystal's structure and ground state.", "The gap of a halide in r²SCAN is typically 25 to 35% too narrow, by our tests."], "structure": {"origin_choice": 2, "cell": {"a": 5.171, "c": 11.841}, "sites": [["Li", "8c", 0, 0, 0], ["B", "4b", 0, 0.25, 0.375], ["F", "4a", 0, 0.75, 0.125], ["F", "16h", 0, 0.0275, 0.3079]], "relaxed_in": "r²SCAN", "starting_structure": "a calculated one from the Materials Project"}, "values": {"net_doping_per_cm3": [1e+18, 1e+19, 1e+20, 1e+21], "seebeck_coefficient_microvolt_per_K": {"300 K": [-449, -256, -93, -22], "600 K": [-539, -342, -159, -44], "900 K": [-592, -394, -204, -66]}, "seebeck_coefficient_with_scattering_by_density_of_states_microvolt_per_K": {"300 K": [-400, -211, -66, -12], "600 K": [-492, -297, -121, -25], "900 K": [-544, -347, -162, -40]}, "seebeck_coefficient_by_axis_microvolt_per_K": {"a": {"300 K": [-449, -255, -93, -22], "600 K": [-539, -342, -159, -44], "900 K": [-592, -394, -204, -65]}, "c": {"300 K": [-450, -256, -94, -22], "600 K": [-540, -343, -159, -46], "900 K": [-592, -395, -204, -68]}}, "conductivity_over_relaxation_time_1e18_per_ohm_m_s": {"300 K": [0.039, 0.39, 3.9, 35], "600 K": [0.039, 0.39, 3.8, 35], "900 K": [0.038, 0.38, 3.8, 35]}, "conductivity_over_relaxation_time_by_axis_1e18_per_ohm_m_s": {"a": {"300 K": [0.04, 0.4, 3.9, 36], "600 K": [0.04, 0.39, 3.9, 36], "900 K": [0.039, 0.39, 3.8, 35]}, "c": {"300 K": [0.038, 0.38, 3.7, 34], "600 K": [0.037, 0.37, 3.7, 34], "900 K": [0.037, 0.37, 3.7, 34]}}, "fermi_level_above_the_conduction_band_bottom_eV": {"300 K": [-0.07, 0.0, 0.1, 0.49], "600 K": [-0.19, -0.07, 0.08, 0.48], "900 K": [-0.34, -0.16, 0.05, 0.47]}, "conductivity_mass_in_electron_masses": {"300 K": [0.72, 0.72, 0.73, 0.8], "600 K": [0.73, 0.73, 0.73, 0.81], "900 K": [0.74, 0.74, 0.74, 0.81]}, "seebeck_mass_in_electron_masses": {"300 K": [0.71, 0.71, 0.71, 0.73], "600 K": [0.71, 0.71, 0.71, 0.74], "900 K": [0.71, 0.71, 0.72, 0.75]}, "highest_power_factor_over_relaxation_time_1e10_W_per_m_K2_s": {"300 K": 3.6, "600 K": 9.8, "900 K": 18}, "doping_at_that_power_factor_per_cm3": {"300 K": 5e+19, "600 K": 1e+20, "900 K": 3e+20}, "seebeck_coefficient_at_that_power_factor_microvolt_per_K": {"300 K": -130, "600 K": -132, "900 K": -135}, "gap_of_these_bands_eV": 10.09}, "ground_state": {"method": "r²SCAN", "program": "dft", "energy_above_hull_meV_per_atom": 29, "magnetic_order": "none"}, "notes_on_the_results": {"notes": ["The bands are r²SCAN's, corrected by a fit to HSE06's own levels at 42 k-points. Near the edges the fit misses a point that is left out of it by about 1 meV, on average.", "The bands have a gap of 10.09 eV, against a gap of 8.64 eV in r²SCAN with spin–orbit coupling.", "Within 0.3 eV of their bottom, the conduction bands have minima at Γ (one valley)."]}, "run_times": {"this_property": ["r²SCAN+SOC single point with band energies, 5 runs (16 atoms, 75 k-points): from 5 s (bands at 3 k-points) to 13 s (bands at 59 k-points) on 16 vCPUs (AMD EPYC), summing to 37 s.", "Gaussian-process model of a hybrid's correction to the bands, 3 runs: 1 to 2 s each on 4 vCPUs (Intel Xeon), summing to 5 s.", "HSE06+SOC single point with band energies, 2 runs (16 atoms, 32 k-points, light settings): 66 s (bands at 19 k-points) and 2.2 min (bands at 15 k-points) on 16 vCPUs.", "BoltzTraP2, band interpolation and Boltzmann transport (16 atoms, 7 bands, 52 irreducible k-points): 4 s on 4 vCPUs (Intel Xeon).", "BoltzTraP2, band interpolation and search for valleys (16 atoms, 7 bands, 52 irreducible k-points): 3 s on 4 vCPUs (Intel Xeon).", "Together these used 63 vCPU-minutes."]}}